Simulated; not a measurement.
{"material": "amorphous Ga₀.₆Al₀.₄O₁.₅ on 3C-SiC", "family": "amorphous insulators on silicon, germanium and other cubic channels", "design": {"channel": "3C-SiC", "host": "Ga", "guest": "Al", "share": 0.4, "nitrogen": 0}, "what": "one cell of amorphous Ga₀.₆Al₀.₄O₁.₅", "formula": "Al20Ga30O75", "method": "Quenched from the melt with the learned potential PET-MAD, which also gave the vibrations, and relaxed with its cell in r²SCAN (our DFT code). The gap with vibrations is from one snapshot, so its difference from the gap at rest is noisy. A gap is at Γ. It passes over one filled level for every 20 anions, and up to as many empty ones that are spread over fewer than ten atoms. The optical permittivity is from r²SCAN in VASP.", "check_against_measurements": {"summary": "This method failed its check, against internal photoemission from one group on 12 channels and photoemission from seven groups on silicon. Between channels, a change in the insulator's conduction edge over the channel's valence edge was 0.68 eV off (root mean square), where 0.5 was allowed and predicting no change gives 0.70. A change of insulator was 0.69 eV off for electrons, against 0.64, and 0.87 for holes, against 0.92. Without silica, both were about twice as far off as predicting no change. Against internal photoemission, the conduction edges of insulators other than silica lay 0.5 eV too low on silicon, on average, and 0.5 eV too high on germanium. Barriers for holes were 0.7 eV too high on average, and Al₂O₃'s and HfO₂'s on silicon 0.9 to 2.3 eV too high. Nine of the alloy channels weren't compared, SiGe among them. The channel's gap, which the barrier for electrons subtracts, is unchecked, as are the density, the permittivity and the bonds.", "properties": {}}, "caveats": ["By our own rule, a cell is partly crystallised if its cations' strongest Bragg peak is over half a perfect crystal's. Glassy ones have 0.15 to 0.4 of it, and some lie between.", "The hybrid's gaps of these glasses can miss those of real films by about 2 eV either way. Silica's is 9.9 eV against a measured 8.9 (Afanas'ev and Stesmans, 2000)."], "quench_ps": 14.7, "partly_crystallised": false, "density_g_cm3": 4.282, "optical_permittivity_zz": 3.125, "gap_ev": {"r2scan": 3.093, "hse06": 4.254, "dielectric_dependent_pbe0": 5.708, "dielectric_dependent_pbe0_with_vibrations": 5.411}, "cations": {"Al": {"anions_around": 4.55, "median_bond_angstrom": 1.805}, "Ga": {"anions_around": 4.3, "median_bond_angstrom": 1.876}}, "largest_force_left_ev_angstrom": 0.045, "structure_from_learned_potential": {"lattice_angstrom": [[11.381, 0.0, 0.0], [0.0, 11.381, 0.0], [0.0, 0.0, 11.381]], "sites_fractional": [["O", 0.8979, 0.5694, 0.025], ["O", 0.5636, 0.4298, 0.8142], ["O", 0.0964, 0.403, 0.9792], ["O", 0.7159, 0.138, 0.8694], ["Al", 0.4248, 0.5841, 0.992], ["O", 0.678, 0.5267, 0.1492], ["Al", 0.484, 0.3315, 0.9048], ["O", 0.7384, 0.6426, 0.4069], ["Al", 0.7801, 0.2245, 0.9828], ["O", 0.7103, 0.7846, 0.0573], ["O", 0.9235, 0.8236, 0.4266], ["O", 0.3155, 0.044, 0.1107], ["Ga", 0.3409, 0.8903, 0.7559], ["O", 0.4821, 0.8086, 0.723], ["Al", 0.4384, 0.6316, 0.3822], ["O", 0.9217, 0.1699, 0.9443], ["Al", 0.5924, 0.7006, 0.7923], ["Al", 0.3123, 0.1987, 0.7929], ["Al", 0.2317, 0.9906, 0.2316], ["Al", 0.1103, 0.204, 0.6652], ["Ga", 0.2262, 0.6916, 0.1883], ["Ga", 0.972, 0.0112, 0.9473], ["Ga", 0.0444, 0.7405, 0.5148], ["Ga", 0.2196, 0.9678, 0.4977], ["O", 0.1009, 0.7006, 0.9213], ["Al", 0.4126, 0.3362, 0.1249], ["Ga", 0.2463, 0.9998, 0.9667], ["O", 0.0294, 0.2602, 0.1404], ["Al", 0.5084, 0.3532, 0.407], ["O", 0.9045, 0.5121, 0.2825], ["O", 0.7324, 0.1487, 0.554], ["Ga", 0.0701, 0.2358, 0.9726], ["O", 0.5358, 0.99, 0.9541], ["O", 0.9, 0.9933, 0.2099], ["Ga", 0.1217, 0.4019, 0.1569], ["O", 0.8384, 0.9837, 0.6938], ["Ga", 0.9802, 0.5696, 0.8788], ["Al", 0.5139, 0.4871, 0.6799], ["O", 0.4946, 0.8912, 0.1451], ["O", 0.4082, 0.7009, 0.516], ["O", 0.5336, 0.707, 0.2888], ["O", 0.8735, 0.3948, 0.5007], ["Ga", 0.8017, 0.7656, 0.9136], ["Ga", 0.8049, 0.1568, 0.7143], ["O", 0.718, 0.8645, 0.2797], ["O", 0.6688, 0.8401, 0.5539], ["O", 0.299, 0.8559, 0.9187], ["O", 0.9554, 0.6013, 0.5507], ["O", 0.0807, 0.341, 0.5819], ["O", 0.6891, 0.8242, 0.8094], ["O", 0.8822, 0.4677, 0.7727], ["Al", 0.82, 0.8708, 0.1477], ["Ga", 0.0155, 0.3309, 0.4308], ["O", 0.1185, 0.0569, 0.5899], ["O", 0.3396, 0.3933, 0.4306], ["O", 0.9637, 0.1561, 0.6926], ["O", 0.6691, 0.3103, 0.3686], ["O", 0.7458, 0.2003, 0.1283], ["O", 0.9353, 0.7712, 0.1959], ["Ga", 0.4895, 0.84, 0.558], ["O", 0.0971, 0.0412, 0.2873], ["Ga", 0.3424, 0.3546, 0.5831], ["Ga", 0.8632, 0.5453, 0.4303], ["Ga", 0.7902, 0.2569, 0.4549], ["O", 0.5959, 0.0339, 0.6947], ["Ga", 0.9897, 0.4689, 0.6501], ["O", 0.5993, 0.6075, 0.6723], ["O", 0.1012, 0.5141, 0.7664], ["Al", 0.7289, 0.4317, 0.8025], ["O", 0.4905, 0.1918, 0.4786], ["O", 0.4802, 0.2225, 0.0311], ["O", 0.3164, 0.048, 0.8263], ["O", 0.5091, 0.915, 0.4088], ["O", 0.3243, 0.6766, 0.0654], ["O", 0.049, 0.9451, 0.8211], ["O", 0.1097, 0.0676, 0.0162], ["Ga", 0.4611, 0.0681, 0.3857], ["O", 0.9269, 0.2096, 0.3725], ["Al", 0.2525, 0.7082, 0.9173], ["Ga", 0.2111, 0.443, 0.8675], ["Ga", 0.9553, 0.6143, 0.1722], ["Ga", 0.2221, 0.5029, 0.396], ["O", 0.7115, 0.5972, 0.8859], ["O", 0.7507, 0.3752, 0.9523], ["O", 0.4713, 0.4439, 0.0271], ["Al", 0.748, 0.5197, 0.0182], ["Ga", 0.2902, 0.6466, 0.6228], ["O", 0.2686, 0.3523, 0.1437], ["Al", 0.9957, 0.9899, 0.6741], ["O", 0.3055, 0.028, 0.3648], ["O", 0.1128, 0.5746, 0.1668], ["Al", 0.0554, 0.7874, 0.7933], ["O", 0.3465, 0.9334, 0.5945], ["O", 0.3054, 0.6102, 0.3072], ["O", 0.1413, 0.8433, 0.4256], ["Al", 0.5745, 0.0848, 0.8387], ["Ga", 0.478, 0.059, 0.0958], ["O", 0.4913, 0.318, 0.2521], ["Al", 0.7024, 0.9176, 0.6835], ["O", 0.5456, 0.0913, 0.2439], ["O", 0.872, 0.9002, 0.9944], ["Ga", 0.5874, 0.2089, 0.622], ["O", 0.7189, 0.3019, 0.707], ["O", 0.1781, 0.8453, 0.1985], ["Ga", 0.5615, 0.8336, 0.0104], ["O", 0.175, 0.6056, 0.516], ["Ga", 0.7649, 0.8052, 0.4262], ["O", 0.149, 0.2205, 0.8212], ["O", 0.0335, 0.8331, 0.6446], ["O", 0.5105, 0.7005, 0.9311], ["Ga", 0.6313, 0.2347, 0.2276], ["O", 0.917, 0.7123, 0.8143], ["O", 0.5175, 0.365, 0.5817], ["Ga", 0.9749, 0.1353, 0.2303], ["Al", 0.5646, 0.857, 0.2759], ["O", 0.2762, 0.2266, 0.6432], ["O", 0.5334, 0.5093, 0.3865], ["O", 0.2365, 0.7486, 0.7388], ["Ga", 0.6446, 0.5815, 0.288], ["O", 0.3321, 0.336, 0.8644], ["O", 0.1147, 0.4033, 0.3326], ["O", 0.315, 0.5687, 0.8814], ["O", 0.4868, 0.2066, 0.7907], ["O", 0.3569, 0.5005, 0.6611], ["Ga", 0.021, 0.8853, 0.2959]]}, "structure_after_r2scan": {"lattice_angstrom": [[11.567, 0.262, 0.527], [0.262, 11.124, -0.02], [0.527, -0.02, 11.578]], "sites_fractional": [["O", 0.914, 0.5595, 0.0153], ["O", 0.5179, 0.4512, 0.8514], ["O", 0.1026, 0.394, 0.0155], ["O", 0.7115, 0.1552, 0.8492], ["Al", 0.4354, 0.5667, 0.9603], ["O", 0.6928, 0.5111, 0.1512], ["Al", 0.4551, 0.3259, 0.9228], ["O", 0.764, 0.6328, 0.3841], ["Al", 0.7729, 0.2366, 0.9626], ["O", 0.7027, 0.7923, 0.0474], ["O", 0.9286, 0.8253, 0.4017], ["O", 0.3022, 0.0278, 0.1176], ["Ga", 0.3429, 0.8944, 0.7546], ["O", 0.4812, 0.7946, 0.7059], ["Al", 0.4374, 0.6151, 0.3864], ["O", 0.9173, 0.1802, 0.9543], ["Al", 0.5909, 0.7088, 0.7736], ["Al", 0.2962, 0.2069, 0.8001], ["Al", 0.2263, 0.9705, 0.2463], ["Al", 0.1005, 0.2107, 0.6817], ["Ga", 0.2454, 0.6713, 0.2008], ["Ga", 0.9693, 0.0191, 0.9468], ["Ga", 0.0385, 0.7677, 0.5049], ["Ga", 0.2239, 0.9615, 0.5143], ["O", 0.1129, 0.7633, 0.9382], ["Al", 0.3973, 0.3324, 0.148], ["Ga", 0.2451, 0.9957, 0.9734], ["O", 0.0209, 0.2531, 0.1576], ["Al", 0.5091, 0.3375, 0.4204], ["O", 0.9373, 0.502, 0.2465], ["O", 0.7252, 0.1746, 0.5656], ["Ga", 0.0606, 0.2366, 0.9868], ["O", 0.538, 0.989, 0.9529], ["O", 0.8912, 0.9968, 0.1989], ["Ga", 0.0893, 0.4017, 0.1858], ["O", 0.8365, 0.9843, 0.6588], ["Ga", 0.9579, 0.5766, 0.8594], ["Al", 0.5541, 0.4468, 0.696], ["O", 0.4861, 0.879, 0.1474], ["O", 0.4041, 0.7008, 0.5121], ["O", 0.5384, 0.689, 0.2906], ["O", 0.8637, 0.3999, 0.4771], ["Ga", 0.7958, 0.7853, 0.8995], ["Ga", 0.7904, 0.208, 0.7055], ["O", 0.7139, 0.8589, 0.2677], ["O", 0.6693, 0.8409, 0.537], ["O", 0.3276, 0.8563, 0.919], ["O", 0.9942, 0.6061, 0.5093], ["O", 0.0708, 0.3381, 0.5909], ["O", 0.6913, 0.8248, 0.7863], ["O", 0.9027, 0.5029, 0.7302], ["Al", 0.809, 0.8786, 0.1315], ["Ga", 0.0071, 0.3084, 0.4566], ["O", 0.1169, 0.0677, 0.5961], ["O", 0.3513, 0.3741, 0.4498], ["O", 0.9462, 0.1713, 0.6988], ["O", 0.665, 0.2892, 0.3547], ["O", 0.7106, 0.2017, 0.0957], ["O", 0.9275, 0.7737, 0.1672], ["Ga", 0.488, 0.8371, 0.5455], ["O", 0.084, 0.0217, 0.2873], ["Ga", 0.3146, 0.3988, 0.6054], ["Ga", 0.9015, 0.5416, 0.4007], ["Ga", 0.7805, 0.2658, 0.4447], ["O", 0.5876, 0.032, 0.6922], ["Ga", 0.0475, 0.5024, 0.636], ["O", 0.6423, 0.5769, 0.701], ["O", 0.1019, 0.5184, 0.7955], ["Al", 0.7541, 0.4863, 0.7824], ["O", 0.4923, 0.1688, 0.4667], ["O", 0.4492, 0.2159, 0.046], ["O", 0.3051, 0.0509, 0.8277], ["O", 0.504, 0.9036, 0.3973], ["O", 0.3434, 0.6778, 0.0703], ["O", 0.0404, 0.9659, 0.8095], ["O", 0.1007, 0.0609, 0.0188], ["Ga", 0.4464, 0.057, 0.3737], ["O", 0.9246, 0.1903, 0.391], ["Al", 0.2547, 0.7239, 0.9543], ["Ga", 0.2002, 0.4584, 0.9001], ["Ga", 0.9785, 0.6205, 0.1394], ["Ga", 0.252, 0.4298, 0.3499], ["O", 0.7481, 0.6107, 0.8915], ["O", 0.77, 0.3906, 0.9269], ["O", 0.4365, 0.4401, 0.0484], ["Al", 0.7653, 0.5192, 0.0178], ["Ga", 0.3071, 0.6464, 0.6408], ["O", 0.255, 0.3557, 0.2051], ["Al", 0.9831, 0.0013, 0.6718], ["O", 0.2935, 0.0253, 0.3672], ["O", 0.1306, 0.5758, 0.1588], ["Al", 0.0748, 0.8062, 0.7939], ["O", 0.3574, 0.9473, 0.5961], ["O", 0.3088, 0.5846, 0.3198], ["O", 0.1749, 0.8277, 0.4462], ["Al", 0.5753, 0.0892, 0.8383], ["Ga", 0.4635, 0.0516, 0.096], ["O", 0.4814, 0.3173, 0.2632], ["Al", 0.7076, 0.9209, 0.6613], ["O", 0.5331, 0.0827, 0.2328], ["O", 0.8522, 0.9219, 0.9832], ["Ga", 0.5629, 0.1746, 0.6032], ["O", 0.7077, 0.359, 0.7113], ["O", 0.174, 0.8246, 0.2121], ["Ga", 0.5513, 0.8244, 0.0066], ["O", 0.2058, 0.535, 0.5852], ["Ga", 0.7693, 0.8004, 0.4049], ["O", 0.1325, 0.2226, 0.8304], ["O", 0.0303, 0.8402, 0.644], ["O", 0.5223, 0.6936, 0.9171], ["Ga", 0.6169, 0.2261, 0.2194], ["O", 0.9368, 0.7351, 0.824], ["O", 0.5277, 0.339, 0.5851], ["Ga", 0.9702, 0.1275, 0.2415], ["Al", 0.5637, 0.84, 0.265], ["O", 0.271, 0.2524, 0.6586], ["O", 0.5428, 0.4962, 0.3986], ["O", 0.233, 0.772, 0.7275], ["Ga", 0.6556, 0.5633, 0.2939], ["O", 0.3081, 0.3331, 0.8897], ["O", 0.0973, 0.4004, 0.3597], ["O", 0.3015, 0.5828, 0.8896], ["O", 0.476, 0.2081, 0.8082], ["O", 0.4046, 0.5124, 0.6692], ["Ga", 0.0067, 0.8787, 0.2589]]}, "run_times": ["r²SCAN and HSE06 on the channel's crystal in our DFT code (8 atoms): 9 s on 16 vCPUs (AMD EPYC).", "melt, quench and vibrations of the glass with PET-MAD, 6 runs (125 atoms): 1,431 to 3,516 s each on 4 vCPUs (AMD EPYC, Intel Xeon).", "r²SCAN relaxation of the glass in our DFT code, 6 runs (125 atoms): 185 to 654 s each on 16 vCPUs (AMD EPYC, Intel Xeon).", "levels of the glass in our DFT code, once with HSE06 and twice with dielectric-dependent PBE0, 6 runs (125 atoms): 289 to 630 s each on 16 vCPUs (AMD EPYC, Intel Xeon).", "melt and quench of the insulator on the channel with PET-MAD, 10 runs (250 atoms): 720 to 1,575 s each on 16 vCPUs (AMD EPYC, Intel Xeon).", "r²SCAN relaxation of the stack in our DFT code, 10 runs (250 atoms): 101 to 225 s each on 16 vCPUs (AMD EPYC, Intel Xeon)."]}